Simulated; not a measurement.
{"property": "capture of carriers at a defect's level", "host": "monoclinic HfO₂", "formula": "HfO2", "space_group": "P2_1/c", "defect": "W on a site of Hf next to Zr on a site of Hf", "symbol": "W_Hf–Zr_Hf", "level": "(0/-1)", "series": ["Capture at the levels of W_Hf–Zr_Hf in monoclinic HfO₂", "Capture at the (0/-1) level of W_Hf in monoclinic HfO₂, alone and with a neighbouring defect", "Capture at the (0/-1) level of Zr_Hf in monoclinic HfO₂, alone and with a neighbouring defect"], "method": "Every value is calculated by DFT, and not measured, in our plane-wave PAW DFT code. Each is under its method's name: the screened hybrid HSE06; DD-r²SCAN, which is r²SCAN with a share of 1/ε∞ = 0.22 of unscreened exact exchange; the middle-range hybrid HISS; or plain r²SCAN, whose gap is too narrow. The cell has 144 sites, on r²SCAN's lattice, with one mean-value k-point and smooth cutoffs centred on 510 eV (HSE06 and HISS) and 540 eV (DD-r²SCAN and r²SCAN). Each charge's start came from a search of many sites, shapes and spins in r²SCAN and HSE06, on an earlier build. HSE06 relaxed those starts. To find two states that a downhill path joins, one charge's structure is then given the other charge and relaxed. Each method relaxed both states at those spins, and followed each along the line through the minima, with closed shells kept unpolarised. Lower electronic states were searched for at both minima's structures, and not at the other points. The points take a looser SCF tolerance than the default, which moved a test's energy by under 0.2 meV. Where the carrier leaves its orbital on the defect, the difference of the two curves is extended as a straight line. Levels have Kumagai and Oba's correction (Phys. Rev. B 89, 195205), and count from that method's own band edges. The ions beyond the cell are added, as a second vibration that a point charge displaces, to the relaxation energies, Huang–Rhys factors, light, barriers and cross-sections. Cross-sections follow Alkauskas, Yan and Van de Walle (Phys. Rev. B 90, 075202), on each method's anharmonic curves. All take HSE06's electron–phonon coupling with the bands within 26 meV of the edge, uncorrected for the cell's charge, and a point charge's Sommerfeld factor at HSE06's harmonic mean mass. That analysis is by our own code. There is no spin–orbit coupling, dispersion term, vibrational entropy or narrowing of the gap by vibrations.", "lab_check": {"result": "This kind missed most of the marks that were set before it was compared with measurements. Only its levels passed. The figures are HSE06's, mostly for Si, Ge and GaN, and no gate oxide or silicon nitride was checked.", "levels": "Passed in HSE06 and DD-r²SCAN, and missed in the other two. 55 of 57 were found, and missed by 0.13 eV on average (10% of the gap), and by up to 0.67. DD-r²SCAN's missed by 0.13, HISS's by 0.18 and r²SCAN's by 0.28. Differences within a host missed by 0.14 eV, which is 90% of their mean size, though those over 0.2 eV had the right sign in 93% of pairs. The only three in oxides (Ga₂O₃ and ZnO) were all about 0.4 eV too shallow (34 to 71% of their depth). HSE06's gaps of GaN and AlN are 8% too narrow, and the other hybrids' 5 to 16% too wide. Oxides' gaps may be further off.", "relaxation_energies": "Missed. 20 were too large by 0.17 eV on average (53% of the measured mean), as an offset and not a factor, and the other hybrids' were larger still. In GaN about 0.07 eV of that comes from how the measured ones are defined. Changes within a host were good to 28%, and those over 0.1 eV had the right sign in 96% of pairs. Ten phonon energies were 37% too low, largely as they leave out the ions beyond the cell.", "light": "Missed. All 16 energies were too low, by 0.45 eV on average (17%; DD-r²SCAN's missed by 12% and HISS's by 11%) and by up to 1.3 in ZnO, though changes over 0.2 eV within a host all had the right sign. Ten widths in GaN were within 11% on average, but their order was unreliable.", "cross_sections": "Missed badly. 30 of 44 got a value. The 16 that release under three times their relaxation energy were off by a median factor of 10, and by up to 10⁵. The other 14 were off by a median factor of about 6,000, and by up to 10¹⁰ or more, nearly all too low, as were all 7 at attractive centres.", "barriers": "Missed. The cross-sections' own had a value for only 11, which missed by 0.02 eV on average, or as much as their size. Of the 16 classical barriers on the curves, 8 were under 0.1 eV, and the rest were 0.12 to 2.3 eV. So a high barrier or a small cross-section here doesn't show that the real capture is slow."}, "known_error": "A random sample, of 69 levels of 25 defects, was repeated in HSE06 in a cell about twice as large, at one k-point. In gaps over 2 eV the levels moved by 0.3% of the gap on average, the relaxation energies by 1.5% of their mean and the barriers by 5% of theirs. In narrower gaps those were 1.3%, 7% and 27%, the last mostly in a few cases. Cross-sections typically moved under twofold, but at worst by over 10⁵ (in Ge). By the later, fuller set of those repeats, about one in nine distances between the minima, and one in seven Huang–Rhys factors, moved by 10% or more. Searching 26 crossings in all coordinates changed their barriers by about 20% of their mean, and lowered 5 by over 0.1 eV. In a small cell, VASP's HSE06 repeated 172 sums of the two relaxation energies to 0.3% of their mean in the wider gaps, and to 0.5% in the narrower. In one more it ended in another electronic state, and was 55% higher. A barrier that rests on an extended curve is rough. Searching 61 defects again, with three times the random moves, found a lower state at 7 of their 183 stable charges (4%).", "definitions": "Q is the mass-weighted distance along the straight line from the higher charge's minimum (x = 0) to the lower's (x = 1). A charge's relaxation energy is its energy at the other's structure above its own minimum. Its phonon energy is from the cell's curvature along Q about that minimum, and its Huang–Rhys factor counts the phonons in its relaxation. A barrier on the curves is the least classical energy at which the two states meet, with the carrier at its band's edge. Tunnelling or a crossing off the line can make a real activation energy far lower, and a repulsive centre's field adds to it. Marcus's is (released − λ)²/4λ, for the mean relaxation energy λ, where the two are within twofold. A capture is inverted if it releases more than the final charge's relaxation energy. Light's energies are vertical ones, between the level and that band's edge. They're given where they lie in the gap and both charges keep the carrier on the defect, and don't show that it glows. A width is at half height, for a Gaussian. It takes one vibration along the line for all those in the cell, and so is narrower than they would give wherever soft and stiff ones both take part. A cross-section is for direct capture by many phonons alone, into one final structure, and is the coefficient over √(3kT/m), with the density-of-states mass. It leaves out capture through excited or hydrogen-like states, other vibrations, Auger capture and light, so a real one can be far larger. The carrier is taken to be in its band, though many oxides trap holes by themselves. A host's atom between the sites, with an empty site beside it, has sometimes just swung aside by about 1 Å, with its bonds whole. A small v is a vacancy.", "notes_with_values_in_HSE06_unless_they_name_another_method": ["In this host HSE06 traps a hole with no defect, about 0.11 eV from its band's edge. So a defect binds one only by as much as its level is deeper than that.", "Some of these results are doubtful; see the notes after them."], "band_gap_eV": {"HSE06": 5.72, "DD-r²SCAN": 6.58, "HISS": 6.58, "r²SCAN": 4.59}, "level_above_valence_band_eV": {"HSE06": 5.23, "DD-r²SCAN": 5.78, "HISS": 5.94, "r²SCAN": 4.4}, "distance_between_the_minima_u½Å": {"HSE06": 1.88, "DD-r²SCAN": 1.83, "HISS": 1.63, "r²SCAN": 1.85}, "longest_move_of_an_atom_Å": {"HSE06": 0.17, "DD-r²SCAN": 0.17, "HISS": 0.16, "r²SCAN": 0.16}, "part_of_each_relaxation_energy_from_ions_beyond_the_cell_eV": 0.28, "states": [{"charge": 0, "net_spin_μB": 2, "structure_in_HSE06": "One W lies on a 7-fold site of Hf, with 7 O at 2.02 to 2.19 Å. One Zr lies on a 7-fold site of Hf, with 7 O at 2.04 to 2.27 Å. Those two atoms are 3.91 Å apart.", "relaxation_energy_eV": {"HSE06": 0.84, "DD-r²SCAN": 0.88, "HISS": 0.9, "r²SCAN": 0.73}, "phonon_energy_meV": {"HSE06": 36, "DD-r²SCAN": 39, "HISS": 45, "r²SCAN": 33}, "Huang_Rhys_factor": {"HSE06": 19.0, "DD-r²SCAN": 19.0, "HISS": 17.0, "r²SCAN": 17.0}}, {"charge": -1, "net_spin_μB": 1, "structure_in_HSE06": "One W lies on a 7-fold site of Hf, with 7 O at 2.04 to 2.22 Å. One Zr lies on a 7-fold site of Hf, with 7 O at 1.99 to 2.29 Å. Those two atoms are 3.90 Å apart.", "relaxation_is_a_rough_one_from_an_extended_curve_in": "r²SCAN", "relaxation_energy_eV": {"HSE06": 0.71, "DD-r²SCAN": 0.76, "HISS": 0.82, "r²SCAN": 0.56}, "phonon_energy_meV": {"HSE06": 33, "DD-r²SCAN": 36, "HISS": 42, "r²SCAN": 29}, "Huang_Rhys_factor": {"HSE06": 16.0, "DD-r²SCAN": 17.0, "HISS": 16.0, "r²SCAN": 13.0}}], "electron_capture": {"reaction": "W_Hf–Zr_Hf(0) + e⁻ → W_Hf–Zr_Hf(-1)", "centre": "neutral", "energy_released_eV": {"HSE06": 0.49, "DD-r²SCAN": 0.8, "HISS": 0.63, "r²SCAN": 0.19}, "barrier_rests_on_an_extended_curve_in": "DD-r²SCAN", "barrier_on_the_curves_eV": {"HSE06": 0.02, "DD-r²SCAN": 0.0, "HISS": 0.01, "r²SCAN": 0.07}, "Marcus's_barrier_eV": {"HSE06": 0.03, "DD-r²SCAN": 0.0, "HISS": 0.02, "r²SCAN": 0.08}, "absorbed_light_that_frees_the_carrier_eV": {"HSE06": 1.33, "DD-r²SCAN": 1.68, "HISS": 1.54, "r²SCAN": 0.91}, "doubts_on_the_cross_section": "A value over 2.7e-14 cm² passes what s-wave scattering allows at 300 K, so it only shows that the capture is very fast.", "direct_multiphonon_cross_section_at_300_K_cm²": {"HSE06": 2.9e-14, "DD-r²SCAN": 5.5e-14, "HISS": 2.6e-14, "r²SCAN": 4.7e-15}, "its_range_among_the_hybrids_in_decades": 0.3, "in_HSE06": {"coupling_eV_per_u½Å": 0.071, "coupling_taken_at": "W_Hf–Zr_Hf(-1)", "Sommerfeld_factor_at_300_K": 1.0, "coefficient_at_300_K_cm³_per_s": 2.7e-07, "cross_section_cm²": {"150 K": 4.3e-14, "450 K": 2.3e-14}, "its_activation_energy_near_300_K_eV": -0.02}}, "hole_capture": {"reaction": "W_Hf–Zr_Hf(-1) + h⁺ → W_Hf–Zr_Hf(0)", "centre": "attractive", "energy_released_eV": {"HSE06": 5.23, "DD-r²SCAN": 5.78, "HISS": 5.94, "r²SCAN": 4.4}, "barrier_on_the_curves_eV": {"HSE06": "over 2.5", "DD-r²SCAN": "over 2.5", "HISS": "over 2.5", "r²SCAN": "over 2.5"}, "Marcus's_barrier_eV": {"HSE06": "over 2.5", "DD-r²SCAN": "over 2.5", "HISS": "over 2.5", "r²SCAN": "over 2.5"}, "emitted_light_eV": {"HSE06": 4.39, "DD-r²SCAN": 4.9, "HISS": 5.04, "r²SCAN": 3.67}, "its_width_at_0_K_eV": {"HSE06": 0.5, "DD-r²SCAN": 0.52, "HISS": 0.54, "r²SCAN": 0.47}, "absorbed_light_that_frees_the_carrier_eV": {"DD-r²SCAN": 6.54}, "doubts_on_the_cross_section": "In HSE06 the capture releases over three times its relaxation energy, where one vibration gives far too little, and other routes usually take over. An attractive centre often captures much faster through its hydrogen-like states.", "direct_multiphonon_cross_section_at_300_K_cm²": {"HSE06": "under 1e-24", "DD-r²SCAN": "under 1e-24", "HISS": "under 1e-24", "r²SCAN": "under 1e-24"}, "in_HSE06": {"coupling_eV_per_u½Å": 0.0043, "coupling_taken_at": "W_Hf–Zr_Hf(0)", "Sommerfeld_factor_at_300_K": 15.0}}, "agreement_between_methods": {"the_level_lies": {"in the gap's upper half": "HSE06, DD-r²SCAN, HISS and r²SCAN"}, "the_lower_barrier_on_the_curves_is": {"the electron's": "HSE06, DD-r²SCAN, HISS and r²SCAN"}, "the_electron's_capture_is": {"not inverted": "HSE06, HISS and r²SCAN", "inverted": "DD-r²SCAN"}, "the_hole's_capture_is": {"inverted": "HSE06, DD-r²SCAN, HISS and r²SCAN"}, "range_of_λ_among_the_hybrids_as_percent_of_its_mean": 11}, "atoms_in_HSE06": {"orbital_that_takes_the_carrier": "By Löwdin's projections at x = 0.5 and one k-point, which can make like atoms differ, it has 66% on W1 (mostly d), and 2% on the half of the atoms that is furthest from the defect.", "bonds_and_near_distances_that_change_most_Å_from_0_to_-1": ["Hf1–O5 2.222 → 2.124", "O5–W1 2.130 → 2.216", "O1–W1 2.015 → 2.095", "O7–W1 2.140 → 2.205", "O2–Zr1 2.040 → 1.989", "O2–W1 2.052 → 2.101"], "columns": "atom | place at x = 0, in Å from the defect's middle | move to x = 1, in Å | moments at x = 0 and 1, in μB | Bader charges likewise", "nearest_atoms": ["W1 | 1.45 -1.29 -0.23 | 0.05 0.05 -0.03 | 1.53 0.82 | 2.50 2.10", "Zr1 | -1.45 1.29 0.23 | 0.01 -0.01 0.02 | 0.02 0.00 | 2.73 2.69", "O1 | -0.24 -2.37 -0.46 | -0.04 0.03 0.01 | 0.05 0.01 | -1.32 -1.32", "O2 | 0.25 0.20 0.52 | -0.04 0.02 0.03 | 0.07 0.03 | -1.31 -1.31", "O3 | -0.29 2.82 -0.48 | -0.01 0.02 0.01 | 0.00 0.00 | -1.35 -1.36", "O4 | 0.69 -0.62 -2.01 | 0.04 -0.03 -0.04 | 0.03 0.03 | -1.32 -1.33", "O5 | 3.00 -0.18 -1.18 | 0.15 0.03 -0.09 | 0.04 0.01 | -1.37 -1.39", "O6 | -0.72 1.96 2.13 | -0.01 0.01 0.03 | 0.00 0.00 | -1.35 -1.36", "O7 | 2.05 -2.75 1.21 | 0.01 -0.01 0.02 | 0.05 0.03 | -1.37 -1.38", "O8 | -2.13 -0.18 -1.17 | 0.00 0.01 -0.01 | 0.00 0.00 | -1.40 -1.41", "O9 | 2.48 -2.82 -1.39 | 0.01 -0.04 -0.01 | 0.04 0.02 | -1.38 -1.39", "O10 | -3.04 2.42 1.22 | -0.01 0.01 0.01 | 0.00 0.00 | -1.41 -1.41", "O11 | 2.54 -0.28 1.37 | 0.02 0.02 0.04 | 0.03 0.02 | -1.37 -1.39", "O12 | -2.57 -0.26 1.45 | -0.01 0.00 0.01 | 0.00 0.00 | -1.41 -1.41", "Hf1 | 4.07 -1.72 -2.38 | -0.01 -0.01 0.00 | 0.01 0.00 | 2.77 2.76"]}, "curves_in_HSE06": {"columns": "x | Q in u½Å | the cell's energy in eV above its own minimum, of W_Hf–Zr_Hf(0) | of W_Hf–Zr_Hf(-1). Brackets mark a point that the curve leaves out, as one charge's electrons are changing their state there or before it, and a dash one that wasn't obtained.", "points": ["-2.12 | -3.99 | 2.599 | –", "-1.56 | -2.94 | 1.401 | –", "-1.03 | -1.93 | 0.602 | –", "-0.50 | -0.94 | 0.142 | (0.723)", "0.00 | 0.00 | 0.000 | 0.425", "0.25 | 0.47 | 0.035 | 0.248", "0.50 | 0.94 | 0.140 | 0.112", "0.75 | 1.41 | 0.313 | 0.029", "1.00 | 1.88 | 0.555 | 0.000", "1.55 | 2.92 | 1.330 | 0.146", "2.12 | 3.99 | 2.449 | 0.605", "2.69 | 5.07 | 3.916 | 1.402", "3.30 | 6.20 | 5.800 | 2.600"]}, "host_crystal": {"primitive_cell_Å": ["5.1136 0.0000 -0.0068", "0.0000 5.1816 0.0000", "-0.8647 0.0000 5.2237"], "supercell_matrix": [[-1, 2, -1], [1, 2, 1], [2, -1, -1]], "nearest_image_Å": 12.4, "means_over_directions_in_r²SCAN": {"optical_permittivity": 4.55, "static_permittivity": 17.6, "mean_longitudinal_optical_phonon_meV": 83}, "masses_of_one_band_and_valley_in_HSE06": {"electron": {"density_of_states": 1.6, "harmonic_mean": 1.3}, "hole": {"density_of_states": 3.1, "harmonic_mean": 2.7}}}, "notes_on_the_results": {"notes_with_values_in_HSE06_unless_they_name_another_method": ["In the search for starts this pair at -1 lay above its separated parts at every Fermi level, so there it isn't bound, and would last only while they can't move."]}, "run_times": ["HSE06 relaxation and search for lower electronic states in our DFT code, 3 runs (144 atoms): 45 to 80 s each on one H100.", "HSE06 in our DFT code: both charges' relaxations, the points of both curves, and the searches for lower electronic states (144 atoms): 378 s on one H100.", "HSE06 relaxation of the perfect supercell, and band edges in the primitive cell, in our DFT code (144 atoms): 19 s on one H200.", "HSE06 electron–phonon couplings with the band edges in our DFT code (144 atoms): 244 s on one H100.", "DD-r²SCAN in our DFT code: both charges' relaxations, the points of both curves, and the searches for lower electronic states (144 atoms): 501 s on one H100.", "DD-r²SCAN relaxation of the perfect supercell, and band edges in the primitive cell, in our DFT code (144 atoms): 17 s on one H200.", "HISS in our DFT code: both charges' relaxations, the points of both curves, and the searches for lower electronic states (144 atoms): 520 s on one H100.", "HISS relaxation of the perfect supercell, and band edges in the primitive cell, in our DFT code (144 atoms): 49 s on one H200.", "r²SCAN in our DFT code: both charges' relaxations, the points of both curves, and the searches for lower electronic states (144 atoms): 1,611 s on 32 vCPUs (AMD EPYC 9755).", "r²SCAN relaxation of the perfect supercell, and band edges in the primitive cell, in our DFT code (144 atoms): 20 s on 32 vCPUs (AMD EPYC)."]}